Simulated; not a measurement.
{"formula": "EuY2TaO7", "space_group": "Cmcm", "property": "effective masses", "method": {"name": "r²SCAN without spin–orbit coupling or phonons, as the bare bands' conductivity masses, averaged over each edge's carriers at 300 K", "program": "The DFT code and BoltzTraP2 26.3.1"}, "notes": ["A carrier's mass is the harmonic mean over directions.", "The distance to the next band is the least at one k-point, among the states within 0.1 eV of the edge.", "A density-of-states mass is that of one band with both spins which would hold as many carriers.", "Spin–orbit coupling on its heavy atoms can change the masses markedly.", "The moments are held in their order, which a real crystal may have lost at 300 K. Another order, even of nearly the same energy, can halve or double a heavy mass.", "Values are capped at 50 mₑ. A heavier mass is only rough, and the interpolation's noise can make it far too light.", "Coordinates of k are in the reciprocal axes of the conventional cell.", "The remaining notes are on the crystal's structure and ground state.", "r²SCAN puts Eu's filled 4f levels too high, which narrows the gap of a compound of divalent Eu or closes it, and its volume can be 5% too small. It also binds trivalent Eu too weakly, by about 0.6 eV for each Eu atom beyond its usual error, in our test against measurement.", "Beside the open 4f shell of trivalent Ce, Eu or Yb, the gap in r²SCAN usually opens at the 4f levels, and was 4 to 8 times too narrow in our tests on five oxides.", "r²SCAN can choose the wrong magnetic order, or give one to a crystal that really has none."], "caution": "Some of these results are doubtful; see the notes after them.", "values": {"electron_mass_mₑ": 25, "electron_masses_by_direction_mₑ": {"along a": 13, "along b": 34, "along c": "over 50"}, "electron_density_of_states_mass_mₑ": 11, "effective_density_of_conduction_states_at_300_K_per_cm3": 9e+20, "conduction_bottom_at": "zone-boundary point k = (0, 1, 0)", "distance_to_the_next_conduction_band_of_its_spin_eV": 0.0, "distance_to_the_conduction_bottom_of_the_other_spin_eV": 3.1, "hole_mass_mₑ": 2.8, "hole_masses_by_direction_mₑ": {"along c": 1.4, "along b": 5.1, "along a": 6.0}, "hole_density_of_states_mass_mₑ": 1.7, "effective_density_of_valence_states_at_300_K_per_cm3": 5.6e+19, "valence_top_at": "Γ", "distance_to_the_next_valence_band_of_its_spin_eV": 0.18, "distance_to_the_valence_top_of_the_other_spin_eV": 0.5}, "structure": {"cell": {"a": 7.462, "b": 10.497, "c": 7.512}, "sites": [["Eu", "4a", 0, 0, 0], ["Y", "8g", 0.2331, 0.2669, 0.25], ["Ta", "4b", 0, 0.5, 0], ["O", "4c", 0, 0.1392, 0.25], ["O", "4c", 0, 0.4352, 0.25], ["O", "4c", 0, 0.8672, 0.25], ["O", "16h", 0.1941, 0.3744, 0.5322]], "relaxed_in": "r²SCAN", "starting_structure": "a guess, made by putting other elements into another crystal's structure, and relaxing or resizing it with learned potentials"}, "ground_state": {"method": "r²SCAN", "program": "dft", "energy_above_hull_meV_per_atom": 0, "magnetic_order": "ferromagnetic", "kind_of_order_is_decided_in_this_method": false}, "notes_on_the_results": {"notes": ["Electrons, whose edge lies at the zone-boundary point k = (0, 1, 0): 12.7 mₑ along a, 34.3 along b and 94 along c, with a harmonic mean of 25.3. Their density-of-states mass, that of one band with both spins which would hold as many carriers as all their valleys do, is 10.9 mₑ. At the edge's own wavevector, the next band of its spin lies 0.02 eV higher. Among the states within 0.1 eV of the edge, that vertical distance falls to zero. The other spin's edge lies about 3.10 eV higher.", "HSE06 puts the valence top at zone-boundary point k = (0, 1, 0), so the holes' masses may differ from these.", "The gap of these bands, 0.62 eV, is well under HSE06's, 3.15, so their edges may be other states than the real ones, or have other shapes.", "The remaining notes are on the crystal's structure and ground state.", "Its Eu has a moment of about 6 μB, which marks it as trivalent, or nearly so. The real trivalent ion has no moment in its ground state, since its orbital moment, which is left out here, cancels its spin. r²SCAN also puts its one empty majority-spin 4f level at or just above the Fermi level, which closes any real gap or makes it far too narrow.", "The magnetic order is undecided, since the lowest states are too close to rank with confidence.", "The gap depends on the order: in r²SCAN and on the same k-points, another state, with opposed spins and no net moment, has a gap that is 0.10 eV wider."], "on_the_method": {"known_error": "We have no test on magnets or on bands as narrow as its electrons', whose masses depend strongly on the functional, and whose real carriers often hop as small polarons."}}, "run_times": {"this_property": ["r²SCAN single point with band energies, 5 runs (22 atoms, 192 k-points, spin-polarised): from 40 s to 2.5 min (both of those: bands at 320 k-points) on 16 vCPUs, summing to 6.1 min.", "BoltzTraP2, band interpolation and Boltzmann transport (22 atoms, 8 bands, 279 irreducible k-points): 5 s on 4 vCPUs (Intel Xeon).", "Together these used 98 vCPU-minutes."]}}